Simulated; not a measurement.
{"film": "amorphous In–Zn oxide (In:Zn = 1:3)", "defect": "one added H", "method": "Plane-wave PAW DFT in VASP 6.6.1, with the potentials In_d, Ga_d_GW, Zn, O and H, at 450 eV, in a periodic amorphous cell of about 72 metal atoms, made self-consistent at the one k-point (¼, ¼, ¼). Each run begins with a rough one in PBEsol, which in a charged cell gives a BRMIX warning, as it starts from neutral atoms. Every run is a single point at a structure that r²SCAN relaxed in our DFT code, in a cell that a learned potential had quenched. A defect's structure is a minimum from a search about one site. It needn't be the lowest there, nor its charge the stable one. The cell has one defect for about 100 O, and a uniform background cancels any charge. Its O are matched to the perfect film's by the least movement, which also names any vacant site, and a distance from the defect is from the nearest of that site and its H. r²SCAN and LAK are meta-GGAs, and HSE06 is a screened hybrid. A quadrupole coupling, as NMR sees it, is C_Q = eQV_zz/h, where V_zz is the largest principal value in size of the electric field gradient at the nucleus, with the atoms at rest and no spin. η is that tensor's asymmetry, from 0 to 1, and near 1 the sign of C_Q means little. Q is 2.85783 for ²H, −25.58 for ¹⁷O, 772 for ¹¹⁵In, 107 for ⁷¹Ga and 122 for ⁶⁷Zn, in mb (Pyykkö, Mol. Phys. 116, 1328, 2018), the last good to 8%. The cores are frozen, so their polarisation is left out. The atoms described are any H, any hydroxyl's O, the nearest metal to any H on metal and, where electrons are trapped, the nearby metal or pair of metals whose spheres gain most s electrons in r²SCAN. Beside an H, those must also match the metals that hold the electrons in our DFT code. If that leaves no O or no metal, the most changed one is added, which is that within 4 Å whose 1s level the defect moves most, up or down. In, Ga and Zn count as bonded to O within 2.65, 2.35 and 2.5 Å, and to H within 2.45, 2.2 and 2.25, and H to O within 1.3.", "film's_making": "The film is modelled by 7 cubic, periodic and stoichiometric cells of 153 atoms, with no surface and no hydrogen of their own. A learned potential cooled each from a melt, at 30 K/ps from 1,900 to 700 K, at no pressure. Most compositions were cooled more slowly, but those like this one then tend to crystallise. 3 more of this film's cells were dropped for beginning to crystallise. r²SCAN relaxed the cells to zero pressure, though a cube keeps a shear stress of about 1 GPa, and aged them: it put a vacancy (neutral, and +2) or a proton at each O, or a hydride beside each metal atom, relaxed, undid that and relaxed again, and kept any form that was over 0.04 eV lower with no O–O or metal–metal bond. A wider search can still find lower ones. A sputtered or ALD film isn't made so, and its structure may differ.", "known_errors": "Against PySCF's r²SCAN with all electrons in 11 small molecules, the gradients at In, Ga and Zn were on average 10 to 12% too small with the usual potentials, and 2 to 4% with semicore ones, which free the next s and p shells. With either they were about 4% too small at O, and 3% too large at H. In four cells of amorphous InGaZnO₄, semicore potentials raised In's by 10%, Ga's by 9% and Zn's by 4%. No value here is corrected for that. In five defects' cells with the usual potentials, a cutoff of 600 eV or four k-points moved an element's in r²SCAN by under 1% on average. No larger cell was tried, and no second code has repeated a film.", "lab_check": "Against seven measured couplings of Zn, Ga and O in crystalline oxides and hydroxides, r²SCAN's median miss was 20%, which misses our bar of 15%, LAK's 20% and HSE06's 18%. r²SCAN's were 20 to 26% too small at three Ga, 43% at the one Zn, and up to 17% too large at three O. With semicore potentials, which we tried afterwards, its median miss was 18%. We found none at In or H, or in a film.", "series": "Quadrupole couplings: added H atoms in amorphous In–Zn oxide (In:Zn = 1:3)", "cell": {"name": "cell 3, site 128", "atoms_with_no_defect": "In18 Zn54 O81", "side_Å": 12.39, "film's_density_g/cm³": 6.03}, "charge": "−1", "hydrogen_is": "a hydroxyl", "atoms_within_4_Å_of_the_defect_or_described_below,_by_their_numbers_in_this_cell,_xyz_in_Å": "H 153: 0.00 0.00 0.00; O 95: 0.02 -0.21 -0.95; O 136: -0.23 -0.07 1.76; Zn 64: 1.67 -0.61 1.23; Zn 28: -1.75 0.89 -1.12; O 141: -0.17 2.33 -0.68; In 7: -0.65 -2.33 -0.55; In 11: -0.42 2.11 1.43; In 5: 1.40 1.36 -1.74; O 128: 2.46 0.92 0.16; Zn 29: -2.15 -0.85 1.38; O 111: -2.37 -1.19 -0.51; O 90: 1.28 -2.36 0.34; O 152: -2.40 1.58 0.71; O 76: 0.31 -2.38 -2.54; O 81: 2.34 -0.42 -2.57; In 15: 2.34 -2.31 -1.56; Zn 69: 0.64 -0.70 -3.61; Zn 70: -0.59 0.09 3.74; O 101: -1.82 -2.84 1.73; O 100: 0.17 1.17 -3.66; O 117: 1.37 2.70 2.43; Zn 65: 2.79 2.62 1.02; In 6: -3.32 -0.80 -2.51", "about_this_form": ["In r²SCAN this form's highest filled level lies over the conduction edge or within 0.3 eV of it, so in a larger cell the band may take its electrons.", "Its H is bonded as at charge +1, and metals nearby trap the two further electrons. Except in Ga-rich films with no In, such forms nearly always lie over their site's form at +1 in HSE06, even with the Fermi level at the conduction edge.", "The film doesn't go back once this defect is undone, so its changes include a lasting rearrangement."], "nuclei": [{"nucleus": "²H of atom 153", "is": "a hydroxyl's H", "neighbours_(and_how_many_O_each_metal_has)": "nearest O at 0.976 and 1.77 Å; its O has Zn at 2.09 Å (4 O), In at 2.24 Å (6 O), In at 2.26 Å (6 O)", "C_Q_MHz": {"r²SCAN": 0.249, "LAK": 0.248, "HSE06": 0.252}, "η": {"r²SCAN": 0.03, "LAK": 0.03, "HSE06": 0.03}}, {"nucleus": "¹⁷O of atom 95", "is": "a hydroxyl's O", "neighbours_(and_how_many_O_each_metal_has)": "Zn at 2.09 Å (4 O), In at 2.24 Å (6 O), In at 2.26 Å (6 O); H at 0.976 Å", "from_the_defect_Å": 0.98, "in_the_perfect_film": "Zn at 1.87 Å (4 O), Zn at 1.96 Å (4 O), In at 2.03 Å (5 O)", "moved_from_there_Å": 3.46, "in_the_perfect_film_in_r²SCAN": {"C_Q_MHz": 3.57, "η": 0.72}, "C_Q_MHz": {"r²SCAN": -5.94, "LAK": -6.37, "HSE06": -5.89}, "η": {"r²SCAN": 0.18, "LAK": 0.15, "HSE06": 0.21}}, {"nucleus": "¹¹⁵In of atom 6", "is": "a metal with a share of the trapped electrons", "neighbours": "O at 2.13, 2.25, 2.25 and 2.27 Å; nearest metal Zn at 2.70 Å", "from_the_defect_Å": 4.24, "in_the_perfect_film": "O at 2.03, 2.09, 2.12, 2.24 and 2.26 Å; nearest metal Zn at 3.00 Å", "moved_from_there_Å": 0.25, "s_electrons_gained_in_r²SCAN": 0.11, "in_the_perfect_film_in_r²SCAN": {"C_Q_MHz": -287, "η": 0.62}, "C_Q_MHz": {"r²SCAN": -246, "LAK": -257, "HSE06": -269}, "η": {"r²SCAN": 0.97, "LAK": 0.9, "HSE06": 0.91}}], "other_atoms_within_4_Å": {"columns": "the atom (and its neighbours), its distance from the defect in Å, C_Q in MHz in the perfect film in r²SCAN, the same here in r²SCAN, LAK and HSE06, and η here in r²SCAN", "rows": ["O 136 (InZn3) 1.77 -2.52 -2.58 -2.51 -2.60 0.12", "Zn 64 (4 O) 2.16 16.0 17.9 18.1 18.1 0.59", "Zn 28 (4 O) 2.26 -27.1 9.3 9.8 9.7 0.79", "O 141 (In2Zn2) 2.43 -1.60 1.83 1.69 1.97 0.17", "In 7 (6 O, was 5 O) 2.48 -196 265 263 280 0.70", "In 11 (6 O) 2.58 158 150 148 158 0.82", "In 5 (6 O, was 5 O) 2.62 112 149 149 156 0.56", "O 128 (InZn3) 2.64 -1.07 -1.26 -1.25 -1.25 0.70", "Zn 29 (4 O, was 5 O) 2.69 -15.4 -10.0 -10.2 -10.3 0.81", "O 111 (In2Zn2) 2.70 3.06 4.22 3.96 4.44 0.52", "O 90 (In2Zn2) 2.70 1.55 -0.95 0.92 -1.03 0.89", "O 152 (InZn3, was InZn4) 2.96 1.84 2.09 2.02 2.13 0.86", "O 76 (In2Zn2) 3.49 2.25 2.86 2.68 2.96 0.57", "O 81 (In2Zn2) 3.50 2.49 -2.09 -1.96 -2.21 0.84", "In 15 (6 O) 3.64 -73 -73 -72 -76 0.58", "Zn 69 (4 O) 3.73 22.1 20.4 20.8 20.7 0.78", "Zn 70 (4 O) 3.79 21.3 22.2 22.6 22.4 0.23", "O 101 (In2Zn3, was In2Zn2) 3.79 -2.34 1.31 -1.17 -1.48 0.96", "O 100 (InZn3) 3.85 2.60 2.08 1.95 2.16 0.73", "O 117 (In2Zn2) 3.88 1.78 1.87 1.69 1.96 0.46", "Zn 65 (4 O) 3.96 16.1 18.0 18.4 18.3 0.76"]}, "run_times": ["r²SCAN ground state, with core levels and field gradients, in VASP, 2 runs (153 to 154 atoms): 362 to 567 s each on 16 vCPUs (AMD EPYC, Intel Xeon).", "LAK ground state, with core levels and field gradients, in VASP (154 atoms): 409 s on 16 vCPUs (AMD EPYC).", "HSE06 ground state, with core levels and field gradients, in VASP (154 atoms): 2,451 s on 16 vCPUs (AMD EPYC)."]}